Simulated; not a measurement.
{"title": "On bare monoclinic HfO₂(-111), one Hf atom takes 3 SCH₃", "sort": "removal by an acid", "process": "A model of a step in thermal atomic layer etching. Materials and reagents are varied systematically, so this pair needn't be a known or workable etch.", "surface": "bare monoclinic HfO₂(-111). The reacting atom is one of the top Hf atoms, chosen for its low coordination. It starts with 6 O as neighbours.", "notation": "Each energy is that of its equation's right side less the left, so it's negative where energy is released. What isn't in square brackets is a gas.", "series": [{"series": "On oxides, a metal atom takes 3 SCH₃", "what_changes": "the surface", "here": "bare monoclinic HfO₂(-111)"}, {"series": "On bare monoclinic HfO₂(-111), one Hf atom takes 3 of an anionic ligand", "what_changes": "the ligand", "here": "SCH₃"}, {"series": "On bare monoclinic HfO₂(-111), one Hf atom takes one SCH₃ after another", "what_changes": "their number", "here": 3}], "method": {"slab": "The slab was cut from the bulk crystal, with 3 trilayers, of which the lowest is held. Its back is bare and relaxed. For this record DFT relaxed all but the 36 held atoms of the slab's 108 (Hf₃₆O₇₂), in a periodic cell of 11.87 by 12.09 Å at 114° (1.31 nm²) that is 27.5 Å high.", "dft": "Plane-wave PAW DFT in our DFT code, with a cutoff of 570 eV (around which the plane waves fade out), the Γ point alone, Gaussian smearing of 0.02 eV and a dipole correction. Each gas is one molecule in a box, at the same cutoff. Structures were converged on r²SCAN+rVV10's own forces, to 0.03 eV/Å unless a doubt says otherwise, by our optimiser, in which a learned potential only chooses the next point. Each energy is then a single point with a search for lower electronic states, magnetic ones included. The values in HSE06-D3(BJ), rev-vdW-DF2, RPBE and ωB97M-V are such single points on r²SCAN+rVV10's structures, and not those methods' own minima or saddles. RPBE has no dispersion term, so can put a state that dispersion binds, as it does a large adsorbed molecule, far too high.", "search": "Each changed surface was searched with the potential PET-MAD-S 1.6, learned from r²SCAN without spin, with D3(BJ) added, in 528 to 576 relaxations from random starts, short hot dynamics, ligands placed anew, hops of anions and hops of protons. Only forms in which every ligand is whole and bonded to the reacting atom, and no other metal atom has moved by over 1.6 Å, were counted. Those counts include a deeper search, from new starts and with more moves of anions, for the surface with 2 SCH₃ on its Hf atom and 2 H on its O atoms and the surface with 3 SCH₃ on its Hf atom and 3 H on its O atoms. More starts were then made from these states' forms and their relatives' (with other ligands, or more or fewer, on this slab or a like one), and most were first relaxed and ranked with a second learned potential. Such a start led DFT to the given form of [the surface with 2 SCH₃ on its Hf atom and 2 H on its O atoms] and [the surface with 3 SCH₃ on its Hf atom and 3 H on its O atoms]. This record's counts and times leave out that ranking, and the starts that weren't kept. Molecules' shapes and spins were searched with the learned potential OrbMol-v2. DFT relaxed the lowest one or few of each, and its own lowest is given. A lower form may exist."}, "known_errors": ["This sort missed our check against whether acetylacetone etches oxide powders continuously, a little or not at all, which tests only an order. Over 9 cases, the energy of an atom's whole removal from one flat face in r²SCAN+rVV10 put 7 of 20 like pairs (35%) in the measured order, where the mark was 75% and chance gives 50%. So these energies alone don't tell which oxides an acid etches. No other acid was tested. Split afterwards, 4 of 6 pairs of one valence were right, but only 3 of the other 14. The likely reason is that these energies lack the entropy of the gas that is used up, and so favour a metal that takes more ligands.", "A search with twice the effort and another seed led DFT to a form of one of the changed surfaces over 0.1 eV lower in 11 of 46 repeated cases (by up to 1.33 eV). Those repeats were made without any deeper search. On halides, slabs with 1.5 to 2.1 times the atoms changed 12 cases' energies by 0.076 eV on average (2.1% of their mean size), and by at most 0.22. VASP, on the same structures and where it found the same total moments, changed 26 cases' energies by 0.035 eV on average (1.3% of their mean size), and by at most 0.18. A finer k-mesh changed 24 cases' energies by 0.007 eV on average (0.2% of their mean size), and by at most 0.08.", "With two or more ligands on the atom, one search alone can miss a far lower form. ", "Molecules and crystals passed our check of the changes between like cases, against measured or tabulated enthalpies, which include the vibrations that these energies lack. r²SCAN+rVV10's mean errors, with their shares of the enthalpies' mean size, were 0.17 eV (5%) for 19 sublimations of halides, 0.10 eV (9%) for 13 gaseous dimers and adducts, 0.31 eV (33%) for 9 gas reactions that each exchange two to four F for Cl (half of it from InF₃ alone) and 0.33 eV (35%) for 4 reactions that form gaseous acetylacetonates. In the first two groups its values mostly lie above the enthalpies. On r²SCAN+rVV10's structures the four shares were 4, 8, 50 and 52% in HSE06-D3(BJ); 11, 10, 39 and 46% in rev-vdW-DF2; 43, 42, 41 and 53% in RPBE; 4, 5, 35 and 24% in ωB97M-V.", "Energies are electronic ones, extrapolated to no smearing, with no zero-point, thermal or entropy terms and no spin–orbit coupling. They hold for this slab and coverage, and the slab's size wasn't varied for this case.", "These are differences between minima. No barrier was calculated, nor any decomposition of the ligands, and each gas is the one written molecule, though some would condense or form larger ones."], "values": [{"quantity": "energy to take up the last ligand from its acid", "definition": "[the surface with 2 SCH₃ on its Hf atom and 2 H on its O atoms] + CH₃SH → [the surface with 3 SCH₃ on its Hf atom and 3 H on its O atoms]", "eV": {"r²SCAN+rVV10": 0.0, "HSE06-D3(BJ)": -0.12, "rev-vdW-DF2": 0.2, "RPBE": 1.28, "ωB97M-V": 0.06}, "agreement": "The 4 methods with dispersion disagree on the sign, and span 0.32 eV."}], "notes": ["With 2 SCH₃, 1 of the surface's own O has changed site. That state's energy includes this, on which the methods can differ much.", "In the search for the surface with 3 SCH₃ on its Hf atom and 3 H on its O atoms, the learned potential met a form 1.27 eV below the given one, in which a ligand was no longer bonded to the reacting atom, and which DFT didn't calculate. That form was passed over, so the state may be metastable.", "With 3 SCH₃, 2 of the surface's own O have changed site. That state's energy includes this, on which the methods can differ much."], "states": {"about": "All of these are r²SCAN+rVV10's, unless a key names another method. An atom's number is its place in the cell, and a bonded neighbour is any atom within about 1.3 times the sum of the covalent radii. A slab's gap and edges are those of the whole thin slab at its k-points, surface states and underside included, so they aren't the material's own. The dipole is the whole cell's, and is positive where its positive end is on top. Numbers differ from state to state. Positions are those of the reacting atom, its ligands and their bonded neighbours, or of the atoms around a vacancy, with the vacuum along +z.", "each": [{"state": "the starting surface", "formula": "Hf₃₆O₇₂", "bonded_neighbours_Å": {"Hf99": "O106 1.97, O75 1.99, O96 2.11, O78 2.24, O102 2.26, O105 2.26"}, "bonds_that_tie_it_to_the_surface_Å": {"Hf99": [1.97, 1.99, 2.11, 2.24, 2.26, 2.26]}, "bader_charges_e": {"Hf99": 2.69}, "gap_eV": {"r²SCAN+rVV10": 4.56, "HSE06-D3(BJ)": 5.67}, "band_edges_from_the_vacuum_eV": {"r²SCAN+rVV10": {"highest_filled": -6.86, "lowest_empty": -2.3}, "HSE06-D3(BJ)": {"highest_filled": -7.54, "lowest_empty": -1.87}}, "dipole_e_Å": 0.0, "positions_Å": "O75 -0.26 2.71 12.28; O78 -3.05 3.57 12.62; O96 0.09 5.15 13.83; Hf99 -1.19 3.47 13.87; O102 -2.40 1.60 14.22; O105 -2.34 5.36 14.33; O106 0.33 2.60 14.77"}, {"state": "the surface with 2 SCH₃ on its Hf atom and 2 H on its O atoms", "formula": "Hf₃₆C₂H₈S₂O₇₂", "other_starts_relaxed_by_dft_lie_higher_by_eV": [0.07, 0.08, 1.08, 1.08], "bonded_neighbours_Å": {"Hf99": "O75 2.08, O78 2.10, O105 2.15, O96 2.15, O102 2.17, S116 2.65, S111 2.85", "H109": "O106 0.97", "H110": "O107 0.96"}, "bonds_that_tie_it_to_the_surface_Å": {"Hf99": [2.08, 2.1, 2.15, 2.15, 2.17]}, "ligands'_bonds_to_metal_atoms_Å": ["SCH₃: S111–Hf89 2.59, S111–Hf99 2.85", "SCH₃: S116–Hf82 2.68, S116–Hf99 2.65"], "rise_from_its_starting_place_Å": 0.04, "bader_charges_e": {"Hf99": 2.64, "S111": -0.62, "S116": -0.62, "sum over the ligands": -1.22}, "gap_eV": {"r²SCAN+rVV10": 4.01, "HSE06-D3(BJ)": 4.92}, "dipole_e_Å": 0.3}, {"state": "the surface with 3 SCH₃ on its Hf atom and 3 H on its O atoms", "formula": "Hf₃₆C₃H₁₂S₃O₇₂", "other_starts_relaxed_by_dft_lie_higher_by_eV": [0.28, 0.91, 0.98, 1.03, 1.16], "bonded_neighbours_Å": {"Hf99": "O75 2.02, O102 2.06, O78 2.09, O105 2.15, S122 2.73, S117 2.74, S112 2.77", "H109": "O108 0.96", "H110": "O106 0.97", "H111": "O96 0.96"}, "bonds_that_tie_it_to_the_surface_Å": {"Hf99": [2.02, 2.06, 2.09, 2.15]}, "ligands'_bonds_to_metal_atoms_Å": ["SCH₃: S112–Hf89 2.75, S112–Hf99 2.77", "SCH₃: S117–Hf82 2.71, S117–Hf99 2.74", "SCH₃: S122–Hf88 2.59, S122–Hf93 2.87, S122–Hf99 2.73"], "rise_from_its_starting_place_Å": 0.14, "bader_charges_e": {"Hf99": 2.57, "S112": -0.67, "S117": -0.64, "S122": -0.66, "sum over the ligands": -1.85}, "gap_eV": {"r²SCAN+rVV10": 3.82, "HSE06-D3(BJ)": 4.71}, "band_edges_from_the_vacuum_eV": {"r²SCAN+rVV10": {"highest_filled": -5.78, "lowest_empty": -1.95}, "HSE06-D3(BJ)": {"highest_filled": -6.29, "lowest_empty": -1.58}}, "dipole_e_Å": 0.57, "positions_Å": "O75 -0.20 2.84 12.51; O78 -3.00 3.55 12.61; Hf82 1.56 1.70 13.21; Hf88 2.33 5.77 13.44; Hf89 -4.27 2.00 13.41; Hf93 -1.07 6.96 13.51; O96 3.19 6.84 15.18; Hf99 -1.45 3.36 14.01; O102 -2.23 1.46 13.98; O105 -2.24 5.36 14.13; O106 2.25 -0.63 15.14; O108 -5.16 6.24 14.86; H109 -5.27 5.58 15.56; H110 1.75 0.09 15.54; H111 2.80 7.63 15.57; S112 -3.58 3.21 15.78; C113 -3.54 1.59 16.63; H114 -4.22 0.87 16.16; H115 -3.86 1.75 17.65; H116 -2.52 1.20 16.62; S117 0.24 1.89 15.58; C118 1.26 2.68 16.87; H119 1.57 1.89 17.55; H120 0.67 3.42 17.41; H121 2.14 3.15 16.44; S122 0.44 5.05 15.04; C123 -0.11 6.40 16.16; H124 0.13 7.39 15.75; H125 0.45 6.30 17.09; H126 -1.17 6.28 16.36"}, {"state": "CH₃SH", "formula": "CH₄S", "bonded_neighbours_Å": {"H1": "S2 1.34"}, "bader_charges_e": {"H1": -0.06, "S2": 0.02}}]}, "run_times": ["r²SCAN+rVV10 relaxation in our DFT code, with the learned potential PET-MAD choosing the steps, 14 runs (108 to 126 atoms): 40 to 459 s each on 16 vCPUs (AMD EPYC, AMD EPYC 9755, Intel Xeon).", "r²SCAN+rVV10 single point in our DFT code, with a search for lower electronic states, 14 runs (108 to 126 atoms): 88 to 455 s each on 16 vCPUs (AMD EPYC, AMD EPYC 9755, Intel Xeon).", "search for low forms with the learned potential PET-MAD and D3(BJ), 6 runs (111 to 126 atoms): 1,250 to 4,848 s each on 16 vCPUs (AMD EPYC, Intel Xeon).", "search for low forms with the learned potential PET-MAD and D3(BJ), 2 runs (108 to 111 atoms): 1,807 to 2,414 s each on 32 vCPUs (AMD EPYC).", "rev-vdW-DF2 single point in our DFT code, with a search for lower electronic states, 3 runs (108 to 126 atoms): 42 to 169 s each on 16 vCPUs (AMD EPYC, AMD EPYC 9755).", "RPBE single point in our DFT code, with a search for lower electronic states, 3 runs (108 to 126 atoms): 43 to 142 s each on 16 vCPUs (AMD EPYC, AMD EPYC 9755).", "HSE06-D3(BJ) single point in our DFT code, with a search for lower electronic states (108 atoms): 19 s on one H200.", "ωB97M-V single point in our DFT code, with a search for lower electronic states (108 atoms): 45 s on one H200.", "HSE06-D3(BJ) single point in our DFT code, with a search for lower electronic states, 2 runs (120 to 126 atoms): 23 to 25 s each on one H100.", "ωB97M-V single point in our DFT code, with a search for lower electronic states, 2 runs (120 to 126 atoms): 49 to 51 s each on one H100.", "search for a molecule's low forms with the learned potential OrbMol-v2 (6 atoms): 11 s on 8 vCPUs (AMD EPYC).", "r²SCAN+rVV10 relaxation of a molecule in our DFT code, with the learned potential OrbMol-v2 choosing the steps (6 atoms): 18 s on 16 vCPUs (AMD EPYC).", "r²SCAN+rVV10 single point of a molecule in our DFT code, with a search for lower electronic states (6 atoms): 41 s on 8 vCPUs (AMD EPYC).", "rev-vdW-DF2 single point of a molecule in our DFT code, with a search for lower electronic states (6 atoms): 25 s on 8 vCPUs (AMD EPYC).", "RPBE single point of a molecule in our DFT code, with a search for lower electronic states (6 atoms): 13 s on 8 vCPUs (AMD EPYC).", "HSE06-D3(BJ) single point of a molecule in our DFT code, with a search for lower electronic states (6 atoms): 25 s on 8 vCPUs (AMD EPYC).", "ωB97M-V single point of a molecule in our DFT code, with a search for lower electronic states (6 atoms): 85 s on 8 vCPUs (AMD EPYC)."]}